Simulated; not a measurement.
{"formula": "Mg2Co3MnS8", "space_group": "R-3m", "property": "orbital make-up of the electronic states", "method": {"name": "r²SCAN, with Löwdin's projections of the states", "program": "our DFT code", "known_error": "In our tests on 61 crystals, our DFT code and VASP agreed within 0.05 eV on a centre and 1 point on a share nine times in ten, but another choice of orbitals often changes a share by 10 to 60% of itself, and typically moves a centre by 0.1 eV, or by 0.3 for an early metal's d and 0.7 for a metal's p."}, "notes": ["Our DFT code projects the states on free atoms' orbitals, made orthogonal by Löwdin's method, and our own script averages over energy, so counts and shares are approximate.", "A shell's centre is the mean energy of the middle 80% of its filled states, over all its element's atoms, and its marks are the means around their 10% and 90% points. Its count includes its share of the bonds, so a formally empty shell has one too.", "Energies are from the Fermi level, and states are counted down to −12 eV, or −17 for S 3p. A shell may have gaps between its marks, so its centre is a mean and needn't be a level. Weight in a distant band can pull a mark far out, and the centre too.", "Densities of states are of both spins, and are converged to about 5%, except beside narrow peaks and in dips. Those at the Fermi level are averaged over about 0.1 eV, so beside a steep edge they take in its tail.", "The rest of the states lies in shells that aren't named, such as most elements' outer s, or in no orbital, as between the atoms. Most metals' empty p shells aren't projected on, so their neighbours' counts and shares take in part of that weight.", "The remaining notes are on the crystal's structure and ground state.", "Without a U, r²SCAN can turn an insulating sulfide or selenide with moments into a metal, as r²SCAN did GaV₄S₈ in our tests, though most such metals had no gap in HSE06 either.", "r²SCAN can give a metal moments that are too large, or that the real one lacks, and can choose the wrong order."], "structure": {"cell": {"a": 6.977, "c": 17.209}, "sites": [["Mg", "6c", 0, 0, 0.3757], ["Co", "9d", 0.5, 0, 0.5], ["Mn", "3a", 0, 0, 0], ["S", "6c", 0, 0, 0.2328], ["S", "18h", 0.1492, 0.8508, 0.0942]], "relaxed_in": "r²SCAN", "starting_structure": "a calculated one from the Materials Project"}, "values": {"filled_shells": {"Co 3d": {"electrons_per_atom": 7.6, "centre_eV": -2.53, "lower_mark_eV": -4.8, "upper_mark_eV": -1.5}, "Mn 3d": {"electrons_per_atom": 5.2, "centre_eV": -3.8, "lower_mark_eV": -5.5, "upper_mark_eV": -1.8}, "S 3p": {"electrons_per_atom": 4.8, "centre_eV": -4.18, "lower_mark_eV": -6.3, "upper_mark_eV": -1.7}}, "states_at_the_fermi_level_per_eV_per_atom": 0.22, "mean_states_per_eV_per_atom_in_ranges_from_the_fermi_level": {"−1.5 to 0 eV": 0.26, "−0.3 to 0 eV": 0.12, "0 to 0.3 eV": 0.44, "0 to 1.5 eV": 0.62}, "shares_at_the_fermi_level_percent": {"S 3p": 46, "Co 3d": 24, "Mn 3d": 21, "the rest": 8}, "states_at_the_fermi_level_per_eV_per_atom_of_its_element": {"Co 3d": 0.25, "Mn 3d": 0.67, "S 3p": 0.18}}, "ground_state": {"method": "r²SCAN", "program": "our DFT code", "energy_above_hull_meV_per_atom": 99, "magnetic_order": "ferromagnetic"}, "notes_on_the_results": {"notes": ["Within 1.5 eV of the Fermi level the density of states, per eV and atom and averaged over about 0.1 eV, is highest (0.98) at −1.25 eV. Unaveraged, it is under 0.002, as in a gap or a very light band, from about −1.14 to −0.94 eV."]}, "run_times": {"this_property": ["Our DFT code, r²SCAN single point with density of states (14 atoms, 6×6×6 k-mesh, 12×12×12 k-mesh for the density of states, spin-polarised): 58 s on 16 vCPUs (AMD EPYC)."]}}